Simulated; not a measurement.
{"formula": "BiAlSe3", "space_group": "Ama2", "property": "electric field gradients and quadrupole couplings", "method": {"name": "r²SCAN+rVV10", "program": "dft", "known_error": "In our tests on 74 crystals, 83 quadrupole couplings of various elements lay typically 10% from the measured ones, and within 25% four times in five, though small ones can be far off."}, "notes": ["The gradients are for atoms at rest. Vzz is the tensor's principal value of largest size. A coupling is the size of eQVzz/h, for the isotope's tabulated quadrupole moment Q (Stone, IAEA, INDC(NDS)-0833, 2021, and for Bi arXiv:2503.19488). A site's number counts its element's sites in the structure's order. The gradients are calculated with harder PAW data than usual, which can change the gradients at elements other than Bi by about a tenth.", "Spin–orbit coupling is left out, which can move the gradients at and beside Bi. In our tests it moved some heavy elements' by next to nothing, and Bi's in Bi₂Se₃ by over half.", "The remaining notes are on the crystal's structure and ground state.", "Without spin–orbit coupling, the gap in r²SCAN+rVV10 of a compound of Pb, Bi or Po can be far wider than the real one, as it is in PbTe and Bi₂Te₃.", "With spin–orbit coupling a gap in r²SCAN+rVV10 is usually too narrow, so it needn't be nearer the real one than the gap without."], "values": {"sites": {"Bi": {"Vzz_1e21_V_per_m2": -3.99, "asymmetry": 0.71, "Vzz_axis": "along a", "isotope": "209Bi", "quadrupole_coupling_size_MHz": 40.7, "highest_NQR_line_MHz": 6.5}, "Al": {"Vzz_1e21_V_per_m2": -2.03, "asymmetry": 0.43, "isotope": "27Al", "quadrupole_coupling_size_MHz": 7.19, "highest_NQR_line_MHz": 2.09}, "Se1": {"Vzz_1e21_V_per_m2": -13.9, "asymmetry": 0.08}, "Se2": {"Vzz_1e21_V_per_m2": -9.91, "asymmetry": 0.52}, "Se3": {"Vzz_1e21_V_per_m2": 7.89, "asymmetry": 0.51}}}, "structure": {"cell": {"a": 4.016, "b": 22.27, "c": 6.526}, "sites": [["Bi", "4b", 0.25, 0.1628, 0], ["Al", "4b", 0.25, 0.3827, 0.0562], ["Se", "4b", 0.25, 0.0699, 0.7061], ["Se", "4b", 0.25, 0.286, 0.2143], ["Se", "4b", 0.25, 0.4079, 0.7059]], "relaxed_in": "r²SCAN+rVV10", "starting_structure": "a calculated one from the Alexandria database"}, "ground_state": {"method": "r²SCAN+rVV10", "program": "dft", "energy_above_hull_meV_per_atom": 32, "magnetic_order": "none"}, "notes_on_the_results": {"notes": ["By Löwdin's projections, Bi's p orbital along the axis of Vzz holds 0.77 electrons, and the two across it 0.75 each on average. These counts move charge from anions to cations, so they compare only between sites with like neighbours, and to about 0.03 electron. In our tests an imbalance of under 0.2 electron followed the gradient poorly."]}, "run_times": {"this_property": ["r²SCAN+rVV10 single point with electric field gradients (10 atoms, 144 k-points, 800 eV cutoff): 1.7 min on 4 vCPUs (AMD EPYC).", "r²SCAN+rVV10 single point (10 atoms, 144 k-points): 49 s on 4 vCPUs (AMD EPYC).", "Together these used 10 vCPU-minutes."]}}